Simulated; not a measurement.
{"formula": "Bi3Te2Se", "space_group": "P-3m1", "property": "optical response and colour of a metal", "method": {"name": "r²SCAN+rVV10", "program": "dft", "known_error": "In our tests on 21 metals, its reflectance near 633 nm missed the measured one by 4 percentage points in the median, but by 19 to 28 in copper, TiN and AuAl₂, and in an earlier test by 38 in VN."}, "notes": ["The spectrum is that of independent particles, without local fields or spin–orbit coupling. The free electrons' damping isn't calculated, but taken as 0.1 eV. The transitions between bands are smeared by 0.1 eV, and their lifetimes, which would smooth peaks and dips, are left out.", "A reflectance is a flat surface's at normal incidence, and the colour is that of its mirror reflection in daylight. They and ε are means over polarisations. The film is free-standing and has that mean ε, and the sunlight is AM1.5G. The sphere is far smaller than the wavelength, and a value for a range is a mean over photon energy.", "Local fields would change ε most for light polarised perpendicular to its layers."], "caution": "Some of these results are doubtful; see the notes after them.", "structure": {"cell": {"a": 4.354, "c": 24.275}, "sites": [["Bi", "2c", 0, 0, 0.112], ["Bi", "2d", "1/3", "2/3", 0.2816], ["Bi", "2d", "1/3", "2/3", 0.5347], ["Te", "2c", 0, 0, 0.3538], ["Te", "2d", "1/3", "2/3", 0.8026], ["Se", "2d", "1/3", "2/3", 0.0535]], "relaxed_in": "r²SCAN+rVV10", "starting_structure": "a calculated one from the Open Quantum Materials Database"}, "values": {"unscreened_plasma_energy_of_free_electrons_eV": null, "polarisation_of_plasmon_and_onset": "none, as they are those of the mean ε", "lowest_plasmon_eV": null, "interband_onset_eV": null, "reflectance_percent": {"450 nm": 71, "550 nm": 66, "633 nm": 62, "650 nm": 61}, "permittivity_at_633_nm": {"ε1": 24, "ε2": 45}, "interband_ε2": {"0.5 eV": 18, "0.75 eV": 16, "1 eV": 16, "1.25 eV": 18, "1.5 eV": 23, "2 eV": 46, "3 eV": 20, "5 eV": 2.6}, "colour_CIELAB": {"L*": 85, "a*": -1, "b*": -5, "C*": 5}, "sunlight_absorbed_by_an_opaque_piece_percent": 40, "daylight_through_a_10_nm_film_percent": 8, "width_of_hyperbolic_range_eV": 0.0, "absorption_of_a_small_sphere_in_water_um2_per_um3": {"400 to 700 nm": 6.5, "700 to 1350 nm": 1.8}, "mean_interband_ε2_from_800_to_2500_nm": 18}, "ground_state": {"method": "r²SCAN+rVV10", "program": "dft", "energy_above_hull_meV_per_atom": 32, "magnetic_order": "none"}, "notes_on_the_results": {"notes": ["In this method it is a semimetal, whose few free carriers depend on how the Fermi level is smeared. Their plasma energy comes out about 0.5 eV (0.6 across c and 0.1 along c), which is too rough to count as a value, and the plasmon gets none either.", "Up to 8 eV, the mean ε₂ of the transitions between bands has local peaks of 47 at 2.2 eV and 5.3 at 7.4 eV. It is already over 1 at 0.3 eV, the lowest energy that is looked at, so no onset is given.", "At 633 nm, depending on the polarisation, it reflects 64% across c and 58% along c, a contrast of 6 points.", "The absorption of a small sphere of it in water has no strong, clear peak between 0.5 and 5 eV, but rises to 201 μm² per μm³ by 5 eV. The sphere's plasmon needs ε₁ near −3.5 and a small ε₂.", "From 7.14 eV to 7.54 eV, ε₁ is negative for one polarisation and positive for another, and that is the widest of several such stretches. But to count as hyperbolic it has to be larger in size than ε₂ in both, and no such range is 0.05 eV wide. Within that stretch it comes nearest at 7.42 eV, where ε is −0.70 + 5.5i across c and 0.60 + 4.9i along c.", "The remaining notes are on the crystal's structure and ground state.", "Another structure of this formula, one from OQMD in space group P-3m1 too but with its atoms arranged differently, lies 31 meV per atom below the crystal.", "The ground state's bands, in r²SCAN+rVV10, touch or overlap only slightly, and that functional can close a real gap.", "Spin–orbit coupling takes the ground state's density of states at the Fermi level from 0.03 to 0.08 per eV per atom."]}, "run_times": {"this_property": ["r²SCAN+rVV10 single point with independent-particle optics (12 atoms, 144 k-points, 199 bands, k·p interpolation between the k-points): 2.0 min on 4 vCPUs (AMD EPYC)."]}}